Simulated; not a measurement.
{"formula": "C19H30I2N5Rh", "space_group": "P1", "property": "orbital make-up of the electronic states", "method": {"name": "r²SCAN+rVV10, with Löwdin's projections of the states", "program": "our DFT code", "known_error": "In our tests on 61 crystals, our DFT code and VASP agreed within 0.05 eV on a centre and 1 point on a share nine times in ten, but another choice of orbitals often changes a share by 10 to 60% of itself, and typically moves a centre by 0.1 eV, or by 0.3 for an early metal's d and 0.7 for a metal's p."}, "notes": ["Our DFT code projects the states on free atoms' orbitals, made orthogonal by Löwdin's method, and our own script averages over energy, so counts and shares are approximate.", "A shell's centre is the mean energy of the middle 80% of its filled states, over all its element's atoms, and its marks are the means around their 10% and 90% points. Its count includes its share of the bonds, so a formally empty shell has one too.", "Energies are from the valence-band top, and states are counted down to −12 eV. A shell may have gaps between its marks, so its centre is a mean and needn't be a level. Weight in a distant band can pull a mark far out, and the centre too.", "The shares of the highest filled and the lowest empty state are means over any states that are degenerate with them. Those within 0.3 eV can differ, since a flatter band nearby can outweigh that state.", "The rest of the states lies in shells that aren't named, such as most elements' outer s, or in no orbital, as between the atoms. Most metals' empty p shells aren't projected on, so their neighbours' counts and shares take in part of that weight.", "These states are calculated without spin–orbit coupling, which would split I 5p.", "The remaining notes are on the crystal's structure and ground state.", "In a crystal of molecules, the gap in r²SCAN+rVV10 was typically 35 to 45% narrower than by G₀W₀ in our tests.", "With spin–orbit coupling a gap in r²SCAN+rVV10 is usually too narrow, so it needn't be nearer the real one than the gap without."], "caution": "Some of these results are doubtful; see the notes after them.", "structure": {"cell": {"a": 7.579, "b": 8.305, "c": 10.546, "alpha": 68.13, "beta": 72.88, "gamma": 67.1}, "sites": [["N", "1a", 0, 0, 0], ["N", "1a", 0.0235, 0.3581, 0.572], ["N", "1a", 0.3467, 0.2323, 0.8069], ["N", "1a", 0.747, 0.2341, 0.0134], ["N", "1a", 0.7888, 0.5529, 0.6629], ["H", "1a", 0.1351, 0.8313, 0.2603], ["H", "1a", 0.1565, 0.1282, 0.504], ["H", "1a", 0.1902, 0.7516, 0.9773], ["H", "1a", 0.2221, 0.1136, 0.6557], ["H", "1a", 0.2557, 0.9435, 0.8607], ["H", "1a", 0.2619, 0.6263, 0.217], ["H", "1a", 0.3265, 0.9961, 0.0587], ["H", "1a", 0.347, 0.3419, 0.3624], ["H", "1a", 0.3884, 0.6424, 0.407], ["H", "1a", 0.4453, 0.8404, 0.2945], ["H", "1a", 0.4039, 0.3375, 0.5145], ["H", "1a", 0.4785, 0.7912, 0.0211], ["H", "1a", 0.5034, 0.4591, 0.9637], ["H", "1a", 0.518, 0.0098, 0.4057], ["H", "1a", 0.5719, 0.629, 0.2575], ["H", "1a", 0.5348, 0.6934, 0.7709], ["H", "1a", 0.5371, 0.096, 0.1356], ["H", "1a", 0.5594, 0.9936, 0.5651], ["H", "1a", 0.6006, 0.4463, 0.1013], ["H", "1a", 0.6127, 0.6751, 0.5036], ["H", "1a", 0.7334, 0.7825, 0.7197], ["H", "1a", 0.7355, 0.2043, 0.2792], ["H", "1a", 0.7718, 0.082, 0.6501], ["H", "1a", 0.773, 0.6347, 0.9476], ["H", "1a", 0.7661, 0.2056, 0.4368], ["H", "1a", 0.7731, 0.9651, 0.8287], ["H", "1a", 0.7872, 0.1902, 0.7615], ["H", "1a", 0.861, -0.0004, 0.3913], ["H", "1a", 0.8666, 0.7903, 0.1189], ["H", "1a", 0.9183, 0.4257, 0.3837], ["Rh", "1a", 0.0528, 0.3828, 0.8533], ["C", "1a", 0.1992, 0.8834, 0.9688], ["C", "1a", 0.1945, 0.2032, 0.5525], ["C", "1a", 0.2772, 0.7538, 0.2137], ["C", "1a", 0.3292, 0.8614, 0.0635], ["C", "1a", 0.3741, 0.256, 0.467], ["C", "1a", 0.4294, 0.7131, 0.2982], ["C", "1a", 0.5135, 0.1722, 0.7828], ["C", "1a", 0.5473, 0.0848, 0.4594], ["C", "1a", 0.6393, 0.4266, 0.9984], ["C", "1a", 0.6865, 0.0831, 0.087], ["C", "1a", 0.6923, 0.6579, 0.7616], ["C", "1a", 0.7222, 0.0983, 0.754], ["C", "1a", 0.7377, 0.125, 0.388], ["C", "1a", 0.7451, 0.5777, 0.5379], ["C", "1a", 0.7671, 0.5435, 0.8977], ["C", "1a", 0.8464, 0.9351, 0.0787], ["C", "1a", 0.8932, 0.4545, 0.4804], ["C", "1a", 0.9392, 0.1849, 0.9605], ["C", "1a", 0.9616, 0.4215, 0.6838], ["I", "1a", 0.1155, 0.37, 0.1073], ["I", "1a", 0.1712, 0.6922, 0.7004]], "relaxed_in": "r²SCAN+rVV10", "starting_structure": "a measured one from the Crystallography Open Database"}, "values": {"filled_shells": {"N 2p": {"electrons_per_atom": 3.2, "centre_eV": -5.83, "lower_mark_eV": -10.4, "upper_mark_eV": -1.9}, "H 1s": {"electrons_per_atom": 0.7, "centre_eV": -5.67, "lower_mark_eV": -10.0, "upper_mark_eV": -2.9}, "Rh 4d": {"electrons_per_atom": 7.8, "centre_eV": -1.99, "lower_mark_eV": -5.3, "upper_mark_eV": -0.2}, "C 2p": {"electrons_per_atom": 2.9, "centre_eV": -5.29, "lower_mark_eV": -9.1, "upper_mark_eV": -2.1}, "I 5p": {"electrons_per_atom": 5.6, "centre_eV": -0.69, "lower_mark_eV": -2.0, "upper_mark_eV": -0.1}}, "shares_within_0.3_eV_of_the_valence_band_top_percent": {"I 5p": 69, "Rh 4d": 19, "C 2p": 8, "N 2p": 2, "H 1s": 1, "the rest": 2}, "shares_within_0.3_eV_of_the_conduction_band_bottom_percent": {"Rh 4d": 34, "C 2p": 22, "I 5p": 15, "N 2p": 4, "H 1s": 3, "the rest": 23}, "shares_of_the_highest_filled_state_percent": {"I 5p": 43, "Rh 4d": 33, "C 2p": 16, "N 2p": 6, "H 1s": 1, "the rest": 1}, "shares_of_the_lowest_empty_state_percent": {"Rh 4d": 33, "C 2p": 22, "I 5p": 15, "N 2p": 5, "H 1s": 3, "the rest": 22}}, "ground_state": {"method": "r²SCAN+rVV10", "program": "our DFT code", "energy_above_hull_meV_per_atom": 148, "magnetic_order": "none"}, "notes_on_the_results": {"notes": ["What a shell has below the lowest energy that is counted, as in the 2s bands of N, O and F, is left out, so its count can be short. That limit may run through a band here, so the marks and centres of N 2p may depend on it."]}, "run_times": {"this_property": ["Our DFT code, r²SCAN+rVV10 single point with density of states (57 atoms, 48 k-points, 384-point k-mesh for the density of states): 2.9 min on 16 vCPUs (AMD EPYC)."]}}